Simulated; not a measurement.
{"formula": "PbCuHgO4", "space_group": "Imma", "property": "magnetic ground state among collinear orders", "method": {"name": "r²SCAN+U (U = 3 eV on Cu)", "program": "dft", "known_error": "It can choose the wrong order, or give one to a crystal that really has none, and on three antiferromagnets of divalent Cu in our tests, r²SCAN with a U made the strongest coupling 1.3 to 1.9 times the measured one. Its competing phases and elements may have used any of our builds. Put on one zero, their energies agreed within 0.13 meV per atom in nine of ten, but about one magnetic run in fifty ended in another state."}, "notes": ["The moments are spins alone, and a site's is that within a sphere whose radius is about 0.4 of its atom's shortest bond.", "A label such as O1 counts that element's sites, in the structure's order.", "The values with spin–orbit coupling rest on a further run, with no atom moved and the spins started along c. All the others leave it out."], "caution": "Some of these results are doubtful; see the notes after them.", "values": {"magnetic_order": "antiferromagnetic", "kind_of_order_is_decided_in_this_method": true, "net_moment_μB_per_formula_unit": 0.0, "site_moments_μB": {"Cu": [0.69, -0.69], "O1": [0.13, -0.13, 0.0]}, "with_spin_orbit": {"sizes_of_spin_moments_μB": {"Cu": 0.69}}, "without_it_on_the_same_k_points": {"sizes_of_spin_moments_μB": {"Cu": 0.69}}, "list_of_orders": [{"order": "the ground state's order (spins opposed in half of the Cu–Cu pairs at 2.96 Å, all at 5.93 Å, half at 5.95 Å and all at 6.54 Å)", "energy_meV_per_magnetic_atom": -4.6}, {"order": "spins opposed in half of the Cu–Cu pairs at 2.96 Å, all at 5.93 Å, none at 5.95 Å and none at 6.54 Å", "energy_meV_per_magnetic_atom": -2.6}, {"order": "spins opposed in half of the Cu–Cu pairs at 2.96 Å, all at 5.93 Å, half at 5.95 Å and none at 6.54 Å", "energy_meV_per_magnetic_atom": -2.6}, {"order": "spins opposed in none of the Cu–Cu pairs at 2.96 Å, none at 5.93 Å, half at 5.95 Å and all at 6.54 Å", "energy_meV_per_magnetic_atom": -2.0}, {"order": "parallel spins", "energy_meV_per_magnetic_atom": 0}, {"order": "spins opposed in all of the Cu–Cu pairs at 2.96 Å, none at 5.93 Å, half at 5.95 Å and all at 6.54 Å", "energy_meV_per_magnetic_atom": 0.2}]}, "structure": {"cell": {"a": 5.932, "b": 6.544, "c": 9.938}, "sites": [["Pb", "4a", 0, 0, 0], ["Cu", "4c", 0.25, 0.25, 0.25], ["Hg", "4e", 0, 0.25, 0.6716], ["O", "8h", 0, 0.0508, 0.2222], ["O", "8i", 0.2395, 0.25, 0.9945]], "relaxed_in": "r²SCAN+U (U = 3 eV on Cu)", "starting_structure": "a calculated one from the Alexandria database"}, "ground_state": {"method": "r²SCAN+U", "program": "dft", "energy_above_hull_meV_per_atom": 34}, "notes_on_the_results": {"notes": ["By their coarse meshes of k-points, the list's energies can be several meV off.", "Spins are opposed in half of the Cu–Cu pairs at 2.97 Å. The spins form (110) layers 2.2 Å apart, two up and two down.", "This is the lowest state found from ten collinear starts. The list's distances and energies, per Cu, are from rougher runs with fewer k-points, on the structure relaxed from parallel spins. With the two compared states relaxed and with the full k-points, this state lies 6.2 meV per Cu below parallel spins. The list leaves out further states, from +0.7 up.", "The electrons with a U may settle in several states, and this is the lowest that a search found in this cell.", "The crystal comes out as a metal with its U, which suits insulators: a U favours moments, and an order of charges or orbitals that would open a gap can be missed."]}}